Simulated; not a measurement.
{"formula": "BeCdSn2As4", "space_group": "I-42m", "property": "surface energy and band edges", "of": {"face": "(1 1 0)", "terminations": ["half a plane of As, with 2 Sn at 0.21 Å beneath it as cut", "half a plane of As, with BeCdAs2 at 1.86 Å beneath it as cut"]}, "method": {"name": "r²SCAN+rVV10 on a slab, with HSE06 for the band edges that are marked so", "program": "dft", "known_error": "In our tests on ten faces, ionisation energies were on average 0.4 eV off in HSE06 and 0.8 in r²SCAN, and up to 1.1 and 1.7 too low (MgO), and seven faces' affinities 0.3 and 0.4 eV off on average, and up to 0.9 and 1.2; the surface energy is untested."}, "notes": ["The band edges given are the crystal's own.", "The surface stress is rough: in our test on one face of a metal, it went from 0.8 to 1.9 N/m with the mesh and the thickness.", "The cut leaves half of one plane on each side, and a face that ends in a whole plane can have very different values.", "The cut breaks 6.3 Sn–As (2.62 Å), 3.2 Cd–As (2.62 Å) and 1.1 Be–As (2.26 Å) bonds per nm², for the two new faces together.", "The slab's two sides differ, so its energy and stress are their means, and any pair of numbers is in the order of the terminations.", "The slab is bare and stoichiometric. A learned potential (PET-OMat) chose its cut and starting positions, from which r²SCAN+rVV10 relaxed it, with its middle held. A reconstruction may have been missed.", "The remaining notes are on the crystal's structure and ground state.", "With spin–orbit coupling a gap in r²SCAN+rVV10 is usually too narrow, so it needn't be nearer the real one than the gap without."], "caution": "Some of these results are doubtful; see the notes after them.", "values": {"mean_surface_energy_J_per_m2": 0.98, "ionisation_energy_eV": [4.84, 5.05], "electron_affinity_eV": [4.51, 4.72], "ionisation_energy_hse06_eV": [4.89, 5.25], "electron_affinity_hse06_eV": [4.22, 4.58], "work_function_eV": [4.66, 4.87], "mean_tensile_surface_stress_averaged_over_directions_N_per_m": 0.8, "outer_atoms_move_out_from_slab_middle_A": [{"As": 0.26}, {"As": -1.65}]}, "structure": {"cell": {"a": 5.879, "c": 11.437}, "sites": [["Be", "2a", 0, 0, 0], ["Cd", "2b", 0, 0, 0.5], ["Sn", "4d", 0, 0.5, 0.25], ["As", "8i", 0.2242, 0.2242, 0.1113]], "relaxed_in": "r²SCAN+rVV10", "starting_structure": "a calculated one from the Alexandria database", "slab": {"atoms": 80, "thickness_A": 20.8, "surface_cell": {"a": 7.07, "b": 13.72, "gamma": 101.4}}}, "ground_state": {"method": "r²SCAN+rVV10", "program": "dft", "energy_above_hull_meV_per_atom": 10, "magnetic_order": "none"}, "notes_on_the_results": {"notes": ["Relaxing forms new As–As bonds of 2.42 Å.", "It moves As atoms by up to 1.8 Å, so the values are of a face that has rearranged, and may no longer end as it was cut.", "The slab has no gap, because its faces have states of their own or charge passes between them. Moments or a larger reconstruction could open a gap and lower the energy.", "HSE06 was run on a mesh that is coarse for a slab with no gap, so its band edges are less sure.", "The values leave out spin–orbit coupling, which takes the crystal's gap from 0.33 to 0.23 eV, and can move both band edges.", "Another cut of this face gives 0.95 J/m², as the mean of its two sides.", "The remaining notes are on the crystal's structure and ground state.", "In r²SCAN+rVV10, a gap as narrow as this crystal's is often half the real one, or less."]}, "run_times": {"this_property": ["The learned potential PET-OMat, first guess at the structure, which DFT may not use (8 atoms): 9 s on 4 vCPUs (Intel Xeon).", "The learned potential PET-OMat, screening and relaxations of candidate slabs, 4 runs (at most 128 atoms): from 47 s (1 face) to 5.8 min (13 faces) on 16 vCPUs, summing to 8.8 min.", "r²SCAN+rVV10 single point, 36 runs: from 15 s (48 atoms, 4 k-points, cell with vacuum) to 7.8 min (128 atoms, 21 k-points, cell with vacuum) on 16 vCPUs (AMD EPYC), summing to 63 min.", "r²SCAN+rVV10 single point, 5 runs: from 18 s (8 atoms, 144 k-points) to 59 s (16 atoms, 120 k-points) on 4 vCPUs (AMD EPYC), summing to 3.0 min.", "r²SCAN+rVV10 single point, 3 runs: from 24 s (8 atoms, 150 k-points) to 59 s (8 atoms, 1,372 k-points) on 4 vCPUs, summing to 1.8 min.", "r²SCAN+rVV10 relaxation in a fixed cell, 11 runs (cell with vacuum): from 28 s (24 atoms, 16 k-points, 6 steps) to 6.2 min (80 atoms, 18 k-points, 7 steps) on 16 vCPUs (AMD EPYC), summing to 27 min.", "r²SCAN+rVV10 single point with band energies (64 atoms, 16 k-points, bands at 16 k-points, cell with vacuum): 2.3 min on 16 vCPUs (AMD EPYC).", "r²SCAN+rVV10 single point with band energies, 2 runs (8 atoms, bands at 1 k-point): 7 s (75 k-points) and 9 s (5×5×5 k-mesh) on 4 vCPUs (AMD EPYC).", "HSE06 single point with band energies (8 atoms, 75 k-points, bands at 1 k-point): 32 s on 16 vCPUs (AMD EPYC).", "HSE06 single point, 4 runs (cell with vacuum): from 57 s (24 atoms, 9 k-points) to 5.3 min (48 atoms, 6 k-points) on 16 vCPUs (AMD EPYC), summing to 13 min.", "Together these used 31 vCPU-hours.", "These runs were for 8 cuts of its faces together."]}}